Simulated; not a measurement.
{"formula": "Cu3VTe4", "space_group": "P-43m", "property": "point defect", "of": {"defect": "Cu on V's site"}, "method": {"name": "HSE06 supercell at one k-point, with the atoms held where r²SCAN+rVV10 left them after a search in PBEsol, and corrected for its size", "program": "VASP 6.6.1, with our DFT code for the band gap and the permittivities, and pydefect 0.10.1 for the correction", "known_error": "This sort of defect wasn't checked systematically, but donors' levels deeper than 0.1 eV were 0.3 eV from measured ones on average, and anion vacancies' 0.5 eV."}, "notes": ["Charges from 0 to −4 were calculated, in a supercell of 48 atoms whose images lie 10.1 Å apart. There, at one mean-value k-point, away from Γ, VASP relaxed 21 defect structures with PBEsol, and then, with r²SCAN+rVV10, the best at each charge that the defect held. A relaxation stops, often at its first step in the second functional, once it is predicted to gain under 4 meV more in the first or 8 meV in the second, and that gain is counted. One that runs out of steps may have up to 50 meV left. The size correction (after Kumagai and Oba) uses a static permittivity of 11.4.", "Each charge's spin was chosen at a k-point that splits degenerate levels, and in PBEsol unless another came close there, so a higher one may be the true one. Only the nearest neighbours are listed, so longer bonds may be left out.", "The remaining notes are on the crystal's structure and ground state.", "r²SCAN+rVV10 puts Cu's and Ag's filled d levels too high, so such a compound's gap is typically 0.6 to 1.1 eV too narrow, and can close."], "caution": "Some of these results are doubtful; see the notes after them.", "values": {"host_band_gap_eV": 1.1, "stable_charges": null, "transition_levels": [{"charges": "0/-1", "above_valence_band_eV": null, "below_conduction_band_eV": null}, {"charges": "-1/-2", "above_valence_band_eV": null, "below_conduction_band_eV": null}, {"charges": "-2/-3", "above_valence_band_eV": null, "below_conduction_band_eV": null}]}, "structure": {"cell": {"a": 5.846}, "sites": [["Cu", "3c", 0, 0.5, 0.5], ["V", "1b", 0.5, 0.5, 0.5], ["Te", "4e", 0.2467, 0.2467, 0.2467]], "relaxed_in": "r²SCAN+rVV10", "starting_structure": "a calculated one from the Materials Project"}, "ground_state": {"method": "r²SCAN+rVV10", "program": "our DFT code", "energy_above_hull_meV_per_atom": 0, "magnetic_order": "none"}, "notes_on_the_results": {"notes": ["VASP then ran HSE06 on five of the defect's structures and on the perfect cell, with the atoms held. Those are the states that were stable in r²SCAN or might become so, with any other spin that lay lowest in PBEsol but that neither of the two could hold, and the hybrid hasn't tested any other charge. The valence-band top is the perfect cell's highest level, moved by r²SCAN's step from its k-point to the true top, and the gap of 1.1 eV is HSE06's by our DFT code. These values leave out spin–orbit coupling, which narrows the ground state's gap by 0.09 eV.", "A carrier is widely spread in the hybrid. In so small a cell its exchange with itself and the size correction then make its level too deep, so that isn't settled. In our tests such acceptors came out 0.15 to 0.35 eV deeper than measured.", "As the Fermi level rises through the gap, the defect's charge seems to go from 0 to −1, then −2, then −3. (0/−1) isn't settled, and came out 0.09 eV above the valence-band top and 1.00 eV below the conduction-band bottom. (−1/−2) isn't settled, and came out 0.65 eV above the valence-band top and 0.45 eV below the conduction-band bottom. (−2/−3) isn't settled, and came out 0.94 eV above the valence-band top and 0.15 eV below the conduction-band bottom. No positive state was found to be stable in the gap.", "Counting from the valence-band top, the study from r²SCAN+rVV10's energies, in the same gap, has (0/−1) at 0.43 eV; (−1/−2) at 0.86 eV. Not all of that study's levels are settled.", "At a charge of −3, with one unpaired electron and 61% of the atoms' spin on five V, it has 6 Cu at 2.63 to 3.12 Å and 4 Te at 2.70 to 2.74 Å, where V had 4 Te at 2.56 Å and 6 Cu at 2.92 Å. At a charge of −2, with two unpaired electrons and 57% of the atoms' spin on five V, it has 4 Te at 2.67 Å and 6 Cu at 2.72 to 2.94 Å, where V had 4 Te at 2.56 Å and 6 Cu at 2.92 Å. At a charge of −1, with three unpaired electrons and 52% of the atoms' spin on five V, it has 4 Te at 2.62 to 2.66 Å and 6 Cu at 2.79 to 2.96 Å, where V had 4 Te at 2.56 Å and 6 Cu at 2.92 Å. At a charge of 0, with two unpaired electrons and 45% of the atoms' spin on four V, it has 4 Te at 2.61 Å and 6 Cu at 2.83 to 2.96 Å, where V had 4 Te at 2.56 Å and 6 Cu at 2.92 Å.", "At a charge of 0 a carrier has a wide orbital, which in so small a cell gains up to 0.11 eV too much by exchange with itself, so it may be bound that much less.", "Where Cu has a partly filled d or f shell, its levels are less sure, since its structures and spins come from semilocal functionals, and a hybrid too can misplace such a shell. At a charge of 0, −1, −2 and −3 the host's own atoms have taken moments in the hybrid, which the runs without spin lack. That can make it far too stable, so these levels and energies can't be trusted. No run was made at a positive charge, since the search stops where PBEsol shows no level of the defect's own for more holes, so such a state isn't ruled out. That near the conduction-band bottom, and at so high a charge, (−2/−3) may not lie in the gap at all, given the error of the correction for the cell's size. Not every starting structure settled in the search for a distortion that traps a hole at a charge of −4, so a lower state at a charge of −3 may have been missed.", "In r²SCAN another spin lay about as low at a charge of 0, −1 and −2. The hybrid may not have been run with that spin, so such a charge may be more stable than it seems here."]}, "run_times": {"this_property": ["Our DFT code, r²SCAN single point, 2 runs (8 atoms): 5 s (54 k-points) and 9 s (256 k-points) on 4 vCPUs (Intel Xeon).", "Our DFT code, r²SCAN single point with band energies (8 atoms, 108 k-points, bands at 51 k-points): 8 s on 16 vCPUs (Intel Xeon).", "Our DFT code, r²SCAN single point with band energies, 2 runs (8 atoms): 7 s (108 k-points, bands at 44 k-points) and 7 s (5×5×5 k-mesh, bands at 4 k-points) on 4 vCPUs.", "Our DFT code, HSE06 single point with band energies (8 atoms, 5×5×5 k-mesh, bands at 4 k-points): 96 s on 16 vCPUs (AMD EPYC).", "Our DFT code, HSE06 single point (8 atoms, 5×5×5 k-mesh): 23 s on 16 vCPUs (AMD EPYC).", "Our DFT code, r²SCAN DFPT Γ-point phonons, permittivity and Born charges with their ground state (8 atoms, 108 k-points, further k-points of its own for the field's response): 1.8 min on 4 vCPUs (Intel Xeon 6975P-C).", "pydefect, finite-size charge corrections, 26 runs: 2 to 4 s each on 4 vCPUs, summing to 60 s.", "Its runs, timed or not, include those on the perfect crystal, and the semilocal search for the defect's structures."]}}